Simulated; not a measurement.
{"formula": "TlPbI2Br", "space_group": "Cmcm", "property": "relaxed structure and formation energy", "method": {"name": "r²SCAN+rVV10", "program": "dft"}, "notes": ["A learned potential took the relaxation's first steps, and DFT finished it. No distortion of lower symmetry was looked for, except any that an order of spins or orbitals brings, so the crystal may be unstable against one.", "The values with spin–orbit coupling rest on a further run, with no atom moved. All the others leave it out. In our tests on four compounds of Pb, formation energies lay 0.12 eV per atom below measured enthalpies on average without the coupling, and 0.03 below with it.", "The hull is built from a list of measured and predicted phases of these elements, in the same method. Most of those were relaxed by a learned potential and then loosely by DFT, which in a few left the potential's cell as it was.", "Without spin–orbit coupling, which lowers free atoms of Tl, Pb, Bi and Po, the cohesive energy is too high.", "The formation energy is relative to hcp Tl, fcc Pb, solid I₂ and solid Br₂.", "Our list of phases has no other structure of this formula, so none was compared.", "Without spin–orbit coupling, the gap in r²SCAN+rVV10 of a halide of Tl or Pb is typically about 10% too narrow.", "With spin–orbit coupling a gap in r²SCAN+rVV10 is usually too narrow, so it needn't be nearer the real one than the gap without."], "values": {"formation_energy_eV_per_atom": -0.834, "energy_above_hull_meV_per_atom": 3, "cohesive_energy_eV_per_atom": 2.8, "band_gap_eV": 2.64, "gap_is_direct": false, "least_direct_gap_eV": 2.66, "density_g_per_cm3": 6.45, "volume_Å3_per_atom": 38.37, "magnetic_order": "none", "formation_energy_with_spin_orbit_eV_per_atom": -0.744, "band_gap_with_spin_orbit_eV": 1.78, "least_direct_gap_with_spin_orbit_eV": 1.78, "dimensions_of_bonding": 3, "is_polar": false, "nearest_neighbours_Å": {"Pb–Br": 3.01, "Pb–I": 3.22, "Tl–Br": 3.28}, "neighbours": {"Tl": "2 Br at 3.28 Å (89° apart) and 6 I (4 at 3.63 and 2 at 3.69 Å)", "Pb": "2 Br at 3.01 Å and 4 I at 3.22 Å [PbBr₂I₄ octahedron, angles 86 to 94°]", "I": "2 Pb at 3.22 Å (91° apart) and 3 Tl (2 at 3.63 and 1 at 3.69 Å)", "Br": "2 Pb at 3.01 Å and 2 Tl at 3.28 Å"}, "lowest_mixture_of_other_formulas": [{"formula": "TlPbI3", "space_group": "Cmcm", "share_of_atoms": 0.533, "formation_energy_eV_per_atom": -0.735, "structure_is_from": "the Materials Project"}, {"formula": "TlPb2Br5", "space_group": "P2_1/c", "share_of_atoms": 0.32, "formation_energy_eV_per_atom": -1.051, "structure_is_from": "the Materials Project"}, {"formula": "Tl4PbI6", "space_group": "Pbam", "share_of_atoms": 0.147, "formation_energy_eV_per_atom": -0.736, "structure_is_from": "the Materials Project"}], "energy_above_that_mixture_meV_per_atom": 3}, "structure": {"cell": {"a": 4.602, "b": 14.974, "c": 11.135}, "sites": [["Tl", "4c", 0, 0.2665, 0.25], ["Pb", "4a", 0, 0, 0], ["I", "8f", 0, 0.356, 0.5591], ["Br", "4c", 0, 0.923, 0.25]], "relaxed_in": "r²SCAN+rVV10", "before_relaxation": {"source": "a calculated one from the Alexandria database", "space_group": "Cmcm", "cell": {"a": 4.661, "b": 15.505, "c": 11.312}, "sites": [["Tl", "4c", 0, 0.2708, 0.25], ["Pb", "4a", 0, 0, 0], ["I", "8f", 0, 0.3587, 0.5566], ["Br", "4c", 0, 0.9246, 0.25]]}}, "notes_on_the_results": {"notes": ["Through its 6 I and 2 Br, Tl shares faces with 2 Tl, edges with 4 Tl and 6 Pb, and corners with 4 Pb. Through its 4 I and 2 Br, Pb shares edges with 6 Tl and 2 Pb, and corners with 4 Tl and 2 Pb (Pb–Br–Pb 135°).", "No moments survive from a start with parallel spins.", "The band gap is indirect, from the zone-boundary point k = (0, 1, 0) to a point near k = (0, 1, 0.22). At their nearest, the two edges' k-points lie 0.13 Å⁻¹ apart. The least direct gap lies at the zone-boundary point k = (0, 1, 0). Here k is in the reciprocal axes of the conventional cell."], "on_the_method": {"known_error": "On compounds with a large volume per atom in our tests, it missed measured formation enthalpies by 0.06 eV per atom and volumes by 1.7% on average. Its competing phases and elements may have used any of our builds. Put on one zero, their energies agreed within 0.13 meV per atom in nine of ten, but about one magnetic run in fifty ended in another state."}}, "run_times": {"relaxation_and_ground_state": ["The learned potential PET-MAD, first guess at the structure, which DFT may not use (10 atoms): 18 s on 4 vCPUs (AMD EPYC).", "r²SCAN+rVV10 single point, 2 runs (10 atoms, 24 k-points): 10 s and 21 s (spin-polarised) on 4 vCPUs (Intel Xeon).", "r²SCAN+rVV10 relaxation (10 atoms, 24 k-points, 8 steps): 33 s on 4 vCPUs (Intel Xeon).", "r²SCAN+rVV10 relaxation (10 atoms, 120 k-points, 2 steps): 6 s on 16 vCPUs (AMD EPYC).", "r²SCAN+rVV10 single point with band energies (10 atoms, 24 k-points, bands at 50 k-points): 10 s on 16 vCPUs (Intel Xeon).", "r²SCAN+rVV10 single point with band energies (10 atoms, 24 k-points, bands at 16 k-points): 14 s on 4 vCPUs (Intel Xeon).", "r²SCAN+rVV10+SOC single point with band energies, 2 runs (10 atoms, 24 k-points): 13 s (bands at 12 k-points) and 16 s (with a search for the band edges over many further k-points) on 16 vCPUs (Intel Xeon).", "Together these used 18 vCPU-minutes."]}}